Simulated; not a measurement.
{"formula": "Co3Zn5", "space_group": "Fmmm", "property": "electric field gradients and quadrupole couplings", "method": {"name": "r²SCAN", "program": "dft", "known_error": "In our tests on 74 crystals, none a known magnet or with a U, 83 quadrupole couplings lay typically 10% from the measured ones, but small ones can be far off, and in four salts with nearly degenerate d orbitals Fe's Mössbauer splittings were mostly 1.6 to 3 times too large."}, "notes": ["The gradients are for atoms at rest. Vzz is the tensor's principal value of largest size. A coupling is the size of eQVzz/h, for the isotope's tabulated quadrupole moment Q (Stone, IAEA, INDC(NDS)-0833, 2021). A site's number counts its element's sites in the structure's order.", "The gradients are those of the magnetic state, whose order, uneven filling of the orbitals or slight distortion can give a site a gradient or an asymmetry that the structure's symmetry forbids. Where it makes a site's atoms differ, the largest is given. An NQR line leaves out the hyperfine field of that order, which would split it.", "The remaining notes are on the crystal's structure and ground state.", "r²SCAN puts the magnetic metals Cr, Fe and Co too low in energy beside many of their compounds, so one that has been made can seem unstable, most of all where that element is among its competing phases.", "r²SCAN can give a metal moments that are too large, or that the real one lacks, and can choose the wrong order."], "caution": "Some of these results are doubtful; see the notes after them.", "values": {"sites": {"Co1": {"Vzz_1e21_V_per_m2": -7.9, "asymmetry": 0.21, "Vzz_axis": "along b", "isotope": "59Co", "quadrupole_coupling_size_MHz": 80.2, "highest_NQR_line_MHz": 17.1}, "Co2": {"Vzz_1e21_V_per_m2": 4.46, "asymmetry": 0.76, "Vzz_axis": "along a (towards a neighbouring Co)", "isotope": "59Co", "quadrupole_coupling_size_MHz": 45.3, "highest_NQR_line_MHz": 9.1}, "Zn1": {"Vzz_1e21_V_per_m2": 3.9, "asymmetry": 0.13, "isotope": "67Zn", "quadrupole_coupling_size_MHz": 11.5, "highest_NQR_line_MHz": 3.44}, "Zn2": {"Vzz_1e21_V_per_m2": -3.84, "asymmetry": 0.28, "isotope": "67Zn", "quadrupole_coupling_size_MHz": 11.3, "highest_NQR_line_MHz": 3.35}}}, "structure": {"cell": {"a": 5.069, "b": 7.599, "c": 10.241}, "sites": [["Co", "4a", 0, 0, 0], ["Co", "8i", 0, 0, 0.2497], ["Zn", "4b", 0, 0, 0.5], ["Zn", "16j", 0.25, 0.25, 0.127]], "relaxed_in": "r²SCAN", "starting_structure": "a calculated one from the Alexandria database"}, "ground_state": {"method": "r²SCAN", "program": "dft", "energy_above_hull_meV_per_atom": 69, "magnetic_order": "antiferromagnetic"}, "notes_on_the_results": {"notes": ["By Löwdin's projections, Co1's d orbitals hold 8.03 electrons, and dxy + dx²−y² − (dxz + dyz)/2 − dz² is −0.33, with z along the axis of Vzz; Co2's d orbitals hold 7.97 electrons, and dxy + dx²−y² − (dxz + dyz)/2 − dz² is +0.28, with z along the axis of Vzz. These counts move charge from anions to cations, so they compare only between sites with like neighbours, and to about 0.03 electron. A positive imbalance makes Vzz more positive, but uneven p orbitals, which aren't counted, often outweigh it.", "At Zn1 and Zn2, a coarser mesh of k-points may change the gradient by up to a quarter, or by 0.04 × 10²¹ V/m² where it is small."]}, "run_times": {"this_property": ["r²SCAN single point with electric field gradients, 2 runs (16 atoms, spin-polarised): 18 s (480 k-points) and 66 s (1,120 k-points) on 16 vCPUs.", "r²SCAN single point (16 atoms, 480 k-points, spin-polarised): 74 s on 16 vCPUs (Intel Xeon).", "Together these used 42 vCPU-minutes."]}}